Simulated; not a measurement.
{"material": "amorphous SiO₂/largely crystalline HfO₂ with an oxide layer of 50% Ag and 50% Y, at 10.9×10¹⁴ cations/cm²", "family": "thinner and thicker dipole layers between amorphous silica and largely crystalline hafnia", "design": {"dopant": "Ag", "codopant": "Y", "share": 50, "cations": 12}, "added_cations_1e14_per_cm2": {"Ag": 5.44, "Y": 5.44}, "method": "Learned potentials made this structure. NEP89 quenched the two films, and PET-MAD relaxed them, and then, with every mass set to 25 u, melted the middle of the stack at 5000 K, held it at 3200 K for 4.5 ps, cooled it to 1400 K in 9 ps and then to 100 K, and relaxed it. r²SCAN at 500 eV (PAW, Γ point, dipole correction) then relaxed it for up to 12 steps, towards 0.12 eV/Å. Atoms tagged 0 stayed where the potentials put them, and those tagged 2 moved as one body. The undoped stacks' and crystalline oxides' values were calculated beforehand in the DFT code, with the same PAW files. A threshold shift is the vacuum step of a blank, which is the same stack with a layer of HfO₂, less this stack's. The blank's layer has as many cations as this one. What HSE06 adds to the blank is taken from a blank with eight. No cell was tested for whether bonds still join the silica to the hafnia.", "check_against_measurements": "At this dose the method failed its check. With La, Al and Y, mean shifts from the blank were 0.37 V off, where predicting no shift gives 0.29, though the three came out in the measured order. From the stack with no layer, which wasn't the check's zero, they were 0.20 V off. The measured values were interpolated or scaled from other doses, and the other elements and quantities are unchecked at this one. No measured shift was compared for Ag. Measured with Y alone, in other stacks: −0.14 V for 0.1 nm of its oxide, and −0.22 V for 0.7 nm (Zheng et al., IEEE Transactions on Electron Devices, 2022).", "limits": "There is no silicon channel, gate metal or fixed charge, and the layer was put at the interface by hand. The potentials have no explicit long-range electrostatics. PET-MAD's energies favour large dipoles more than r²SCAN's do, so it probably exaggerates differences between layers. The slab's free faces can set its gap. The melt's height is fixed by an assumed volume for each oxide, which the added thickness mostly repeats.", "note": "This is one small glass. Its step scatters from glass to glass by 0.6 to 1.2 V, depending on the layer, so only the mean of many is a prediction. A state's shares are as the DFT code divides it among the atoms, and another division would give other shares.", "zero_of_the_shifts": "The blank only adds HfO₂ to HfO₂, which should shift nothing, yet its vacuum step lies 0.41 ± 0.05 V from that of the stack with no layer, for an unknown cause. So the zero of these shifts is unsure by about that much, and those from the blank were mostly more negative than the measured ones.", "threshold_shift_of_all_cells_V": {"mean": -1.019, "standard_error": 0.088, "cells": 117, "mean_from_the_stack_with_no_layer": -0.579}, "r2SCAN": {"vacuum_step_hafnia_less_silica_eV": -0.386, "slab_gap_eV": 2.685, "highest_filled_state_shares": {"O": 0.65, "Si": 0.0, "Hf": 0.02, "Y": 0.01, "Ag": 0.31}, "lowest_empty_state_shares": {"O": 0.45, "Si": 0.04, "Hf": 0.01, "Y": 0.05, "Ag": 0.45}, "threshold_shift_V": -1.392, "largest_force_left_eV_per_angstrom": 0.106, "dopants": {"Ag": {"effective_coordination_number": 3.38, "oxygen_bond_angstrom": 2.352, "share_of_its_oxygens_on_Si": 0.86, "share_of_its_oxygens_on_Hf": 0.19}, "Y": {"effective_coordination_number": 4.72, "oxygen_bond_angstrom": 2.221, "share_of_its_oxygens_on_Si": 0.5, "share_of_its_oxygens_on_Hf": 0.5}}, "Si_O_Si_bridges": 42, "oxygens_on_one_Si": 13, "O_O_bonds": 0}, "structure_from_the_learned_potentials": {"cell_angstrom": [10.5, 10.5, 30.0], "elements": "O O O Si O O Si Si O O O O O O Si O O Si Si O O O Si O O Si Si Si Si O O O Si Si O O O O O O O O O Si O Si O O O O O O Si Si Si O Si O Si O Si O O Si O Si Si O O O O O O O Hf O O O Hf O O O Hf O O O O Hf Hf Hf O Hf Hf Hf O Hf Hf O Hf O Hf Hf O O O Hf Hf O O O O O Hf O O O Hf O O O Hf Hf O Hf O Hf Hf O O O O O O O O O Hf O O O O O O O O O O O O O Y Y Y O Ag Ag Ag Ag O Y Y O O O Ag Ag Y O", "tags": "001010111011001110000110000011110101011110001100110011000111111100001100212122211211121222112121112111212212211112122212222121111112221122221212111111111111111111111111", "positions_angstrom": [[1.993, 1.491, 8.901], [4.124, 2.274, 7.504], [1.73, 9.591, 12.314], [9.264, 4.665, 5.98], [8.185, 1.02, 10.235], [5.684, 2.677, 5.473], [4.862, 10.214, 9.546], [5.104, 4.383, 10.169], [9.561, 8.596, 13.703], [8.797, 4.752, 7.534], [4.717, 5.932, 10.444], [0.501, 5.822, 9.83], [2.145, 7.383, 7.964], [10.11, 0.345, 8.656], [4.838, 6.887, 11.768], [8.482, 8.974, 10.221], [3.773, 3.562, 9.638], [0.971, 0.713, 7.893], [4.201, 2.12, 5.898], [4.209, 0.537, 5.536], [8.827, 8.846, 5.989], [5.582, 3.854, 11.627], [8.674, 10.338, 9.247], [0.707, 1.694, 6.611], [6.186, 9.282, 5.969], [2.077, 8.446, 6.731], [9.853, 7.606, 6.299], [4.667, 9.713, 6.357], [5.188, 3.122, 13.09], [3.511, 8.26, 17.579], [6.472, 7.479, 11.753], [6.497, 4.418, 9.247], [0.854, 7.152, 8.929], [9.156, 2.53, 11.0], [7.365, 2.613, 7.603], [3.592, 7.925, 11.615], [4.688, 10.034, 7.945], [3.375, 10.024, 10.19], [9.786, 6.532, 12.113], [1.261, 8.276, 10.104], [1.416, 3.045, 15.384], [10.065, 7.369, 7.925], [2.804, 2.816, 5.325], [7.881, 3.848, 8.521], [10.407, 0.961, 14.731], [0.091, 2.196, 15.839], [1.689, 9.894, 7.336], [1.978, 3.761, 7.602], [10.44, 1.619, 11.422], [5.833, 8.976, 9.926], [3.549, 8.567, 6.056], [7.71, 10.076, 7.993], [2.466, 8.952, 11.01], [0.222, 5.358, 11.4], [2.926, 2.761, 8.471], [8.186, 3.61, 5.306], [1.425, 3.113, 6.217], [5.605, 1.014, 10.232], [7.018, 8.848, 11.013], [7.052, 10.099, 12.061], [6.688, 1.148, 11.549], [5.614, 1.586, 12.751], [3.603, 3.258, 13.365], [9.625, 6.997, 13.688], [9.304, 6.249, 5.563], [7.235, 2.443, 5.981], [7.643, 9.903, 6.382], [7.726, 0.898, 5.69], [8.938, 3.294, 9.571], [1.576, 5.098, 12.19], [0.268, 4.088, 5.646], [0.856, 7.983, 5.748], [8.284, 4.835, 24.641], [9.307, 4.886, 21.079], [1.74, 3.082, 24.265], [6.911, 3.038, 18.654], [8.282, 1.336, 24.637], [0.268, 10.084, 22.88], [9.655, 8.333, 23.166], [4.197, 1.342, 21.049], [4.343, 4.88, 21.034], [0.266, 3.085, 22.878], [3.032, 6.408, 20.556], [3.629, 5.763, 18.666], [1.819, 4.682, 20.688], [2.991, 10.09, 22.682], [3.762, 8.32, 20.909], [1.741, 10.083, 24.267], [1.741, 6.582, 24.261], [6.991, 6.583, 24.269], [3.285, 6.12, 15.638], [3.106, 3.127, 20.609], [4.407, 8.335, 23.163], [3.009, 10.197, 20.484], [3.035, 8.335, 24.633], [10.415, 8.369, 19.186], [7.798, 6.704, 20.547], [6.102, 6.833, 19.112], [6.988, 3.083, 24.266], [6.877, 1.395, 20.613], [5.519, 1.347, 18.973], [5.414, 8.519, 18.166], [0.592, 1.334, 24.693], [0.4, 1.454, 17.262], [3.035, 4.833, 24.631], [9.654, 1.333, 23.166], [8.09, 3.099, 20.49], [5.844, 8.337, 24.694], [5.517, 3.082, 22.875], [0.475, 7.949, 17.155], [9.419, 1.25, 21.014], [6.914, 4.822, 20.455], [0.06, 1.174, 19.245], [2.993, 6.585, 22.677], [6.066, 7.97, 16.431], [5.519, 6.585, 22.879], [4.402, 1.333, 23.166], [0.594, 4.836, 24.691], [9.472, 8.235, 20.974], [8.242, 10.084, 22.682], [6.99, 10.084, 24.265], [9.653, 4.834, 23.166], [8.285, 8.333, 24.639], [5.562, 4.818, 18.914], [0.594, 8.331, 24.692], [2.38, 6.717, 17.356], [7.875, 10.106, 20.514], [1.416, 6.984, 19.468], [6.64, 10.085, 18.77], [4.305, 3.112, 19.016], [4.133, 10.342, 18.908], [8.241, 6.584, 22.683], [0.269, 6.583, 22.872], [5.843, 4.833, 24.69], [9.267, 10.059, 18.94], [6.914, 8.432, 20.928], [4.406, 4.833, 23.161], [5.841, 1.333, 24.692], [2.988, 3.079, 22.678], [3.034, 1.335, 24.641], [0.772, 5.284, 17.287], [8.239, 3.087, 22.681], [1.224, 9.82, 19.675], [5.521, 10.084, 22.873], [7.849, 2.339, 12.034], [9.09, 6.662, 18.816], [6.136, 4.931, 16.948], [9.621, 3.009, 19.149], [0.424, 6.434, 14.56], [5.364, 1.619, 16.938], [9.612, 6.311, 16.536], [6.897, 2.98, 16.375], [10.288, 10.421, 12.854], [4.712, 6.242, 13.215], [1.984, 2.456, 11.966], [8.544, 3.889, 13.855], [2.172, 7.95, 13.966], [0.355, 9.702, 15.992], [1.791, 1.736, 20.076], [5.618, 6.249, 15.256], [2.206, 4.76, 14.254], [9.71, 4.066, 11.671], [6.047, 3.774, 14.328], [8.368, 6.311, 14.52], [7.594, 5.373, 11.695], [3.352, 2.202, 16.286], [0.159, 4.931, 19.401], [9.191, 3.077, 15.899]]}, "structure_after_r2SCAN": {"cell_angstrom": [10.5, 10.5, 30.0], "elements": "O O O Si O O Si Si O O O O O O Si O O Si Si O O O Si O O Si Si Si Si O O O Si Si O O O O O O O O O Si O Si O O O O O O Si Si Si O Si O Si O Si O O Si O Si Si O O O O O O O Hf O O O Hf O O O Hf O O O O Hf Hf Hf O Hf Hf Hf O Hf Hf O Hf O Hf Hf O O O Hf Hf O O O O O Hf O O O Hf O O O Hf Hf O Hf O Hf Hf O O O O O O O O O Hf O O O O O O O O O O O O O Y Y Y O Ag Ag Ag Ag O Y Y O O O Ag Ag Y O", "tags": "001010111011001110000110000011110101011110001100110011000111111100001100212122211211121222112121112111212212211112122212222121111112221122221212111111111111111111111111", "positions_angstrom": [[1.993, 1.491, 8.901], [4.124, 2.274, 7.504], [1.766, 9.448, 12.334], [9.264, 4.665, 5.98], [8.119, 1.073, 10.141], [5.684, 2.677, 5.473], [4.864, 10.211, 9.539], [5.105, 4.382, 10.085], [9.261, 8.389, 13.406], [8.797, 4.752, 7.534], [4.776, 5.946, 10.315], [0.52, 5.769, 9.742], [2.145, 7.383, 7.964], [10.11, 0.345, 8.656], [4.94, 6.872, 11.647], [8.558, 9.034, 10.235], [3.751, 3.587, 9.606], [0.971, 0.713, 7.893], [4.201, 2.12, 5.898], [4.209, 0.537, 5.536], [8.827, 8.846, 5.989], [5.532, 3.786, 11.529], [8.673, 10.369, 9.228], [0.707, 1.694, 6.611], [6.186, 9.282, 5.969], [2.077, 8.446, 6.731], [9.853, 7.606, 6.299], [4.667, 9.713, 6.357], [5.081, 3.067, 12.98], [3.57, 8.029, 17.207], [6.542, 7.482, 11.656], [6.482, 4.405, 9.176], [0.854, 7.152, 8.929], [9.181, 2.447, 10.949], [7.365, 2.613, 7.603], [3.68, 7.888, 11.562], [4.688, 10.034, 7.945], [3.378, 9.981, 10.179], [9.558, 6.287, 11.893], [1.261, 8.244, 10.12], [1.354, 2.716, 15.102], [10.065, 7.369, 7.925], [2.804, 2.816, 5.325], [7.881, 3.848, 8.521], [10.386, 0.619, 14.45], [0.074, 1.825, 15.572], [1.689, 9.894, 7.336], [1.978, 3.761, 7.602], [10.384, 1.387, 11.287], [5.895, 9.013, 9.885], [3.549, 8.567, 6.056], [7.71, 10.076, 7.993], [2.511, 8.88, 11.012], [0.243, 5.269, 11.3], [2.926, 2.761, 8.471], [8.186, 3.61, 5.306], [1.425, 3.113, 6.217], [5.571, 1.03, 10.2], [7.068, 8.864, 10.985], [7.084, 10.128, 12.012], [6.673, 1.164, 11.5], [5.58, 1.544, 12.694], [3.487, 3.179, 13.214], [9.411, 6.81, 13.454], [9.304, 6.249, 5.563], [7.235, 2.443, 5.981], [7.643, 9.903, 6.382], [7.726, 0.898, 5.69], [8.931, 3.348, 9.601], [1.597, 5.264, 12.125], [0.268, 4.088, 5.646], [0.856, 7.983, 5.748], [8.314, 4.558, 24.309], [9.349, 4.606, 20.73], [1.769, 2.805, 23.933], [6.911, 2.753, 18.369], [8.311, 1.059, 24.305], [0.298, 9.806, 22.548], [9.684, 8.056, 22.834], [4.24, 1.076, 20.706], [4.355, 4.6, 20.696], [0.296, 2.808, 22.546], [3.05, 6.131, 20.227], [3.655, 5.547, 18.329], [1.834, 4.394, 20.302], [3.021, 9.813, 22.35], [3.78, 8.043, 20.548], [1.77, 9.806, 23.935], [1.77, 6.305, 23.929], [7.021, 6.306, 23.937], [3.2, 5.99, 15.308], [3.108, 2.843, 20.282], [4.436, 8.058, 22.831], [3.024, 9.936, 20.164], [3.064, 8.058, 24.301], [10.416, 8.104, 18.91], [7.806, 6.415, 20.245], [6.112, 6.535, 18.873], [7.017, 2.805, 23.934], [6.898, 1.127, 20.326], [5.522, 1.082, 18.694], [5.437, 8.259, 17.949], [0.621, 1.057, 24.361], [0.448, 1.083, 16.971], [3.064, 4.555, 24.299], [9.684, 1.056, 22.834], [8.124, 2.814, 20.166], [5.873, 8.06, 24.362], [5.546, 2.805, 22.543], [0.473, 7.715, 16.887], [9.443, 0.976, 20.692], [6.938, 4.524, 20.18], [0.086, 0.87, 18.948], [3.023, 6.308, 22.345], [6.21, 7.72, 16.276], [5.549, 6.308, 22.547], [4.431, 1.055, 22.834], [0.623, 4.559, 24.359], [9.481, 7.957, 20.673], [8.272, 9.806, 22.35], [7.019, 9.806, 23.933], [9.682, 4.557, 22.834], [8.314, 8.056, 24.307], [5.572, 4.538, 18.653], [0.623, 8.054, 24.36], [2.366, 6.544, 17.087], [7.888, 9.839, 20.205], [1.429, 6.71, 19.145], [6.654, 9.844, 18.472], [4.283, 2.853, 18.679], [4.141, 10.067, 18.592], [8.271, 6.306, 22.351], [0.298, 6.306, 22.54], [5.872, 4.556, 24.358], [9.278, 9.775, 18.628], [6.926, 8.167, 20.594], [4.435, 4.556, 22.829], [5.87, 1.056, 24.36], [3.017, 2.802, 22.346], [3.063, 1.058, 24.309], [0.756, 5.06, 16.866], [8.268, 2.81, 22.349], [1.239, 9.523, 19.375], [5.55, 9.807, 22.541], [7.85, 2.342, 11.978], [9.099, 6.389, 18.519], [6.19, 4.682, 16.726], [9.654, 2.711, 18.813], [0.199, 6.275, 14.326], [5.354, 1.345, 16.643], [9.525, 6.139, 16.283], [6.866, 2.71, 16.09], [10.201, 10.109, 12.581], [4.903, 6.132, 13.036], [1.873, 2.187, 12.033], [8.886, 3.68, 13.769], [2.39, 7.833, 13.994], [0.441, 9.388, 15.64], [1.823, 1.417, 19.774], [5.674, 6.038, 15.073], [1.959, 4.614, 14.161], [10.001, 3.817, 11.65], [5.961, 3.704, 14.192], [8.171, 6.087, 14.302], [7.372, 5.156, 12.03], [3.353, 1.892, 15.947], [0.171, 4.642, 19.028], [9.149, 2.65, 15.676]]}, "run_times": ["melt and quench of 2 cells with the learned potential PET-MAD, 64 runs (168 atoms): 2,908 to 5,626 s each on 4 vCPUs (AMD EPYC, Intel Xeon).", "r²SCAN relaxation, 120 runs (168 atoms): 112 to 866 s each on 16 vCPUs (AMD EPYC, Intel Xeon).", "HSE06 single point, 4 runs (168 atoms): 666 to 1,757 s each on 16 vCPUs (AMD EPYC, Intel Xeon)."]}